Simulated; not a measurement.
{"formula": "La3Ni2Sn7", "space_group": "Cmmm", "property": "optical response and colour of a metal", "method": {"name": "r²SCAN", "program": "dft", "known_error": "In our tests on 21 metals, its reflectance near 633 nm missed the measured one by 4 percentage points in the median, but by 19 to 28 in copper, TiN and AuAl₂, and in an earlier test by 38 in VN."}, "notes": ["The spectrum is that of independent particles, without local fields or spin–orbit coupling. The free electrons' damping isn't calculated, but taken as 0.1 eV. The transitions between bands are smeared by 0.1 eV, and their lifetimes, which would smooth peaks and dips, are left out.", "A reflectance is a flat surface's at normal incidence, and the colour is that of its mirror reflection in daylight. They and ε are means over polarisations. The film is free-standing and has that mean ε, and the sunlight is AM1.5G. The sphere is far smaller than the wavelength, and a value for a range is a mean over photon energy.", "r²SCAN misplaces the f levels of La, so the transitions from or to them are unreliable.", "The lowest plasmon is taken as the first energy at which ε₁ rises through zero with an ε₂ under 2, or under 5 if that zero is sharp. The strongest peak of energy loss can lie far higher. Over 8 eV ε₁ often grazes zero, so the plasmon can be many eV wide, and another zero could have counted. Its energy hasn't been tested against measurement."], "structure": {"cell": {"a": 4.621, "b": 27.708, "c": 4.645}, "sites": [["La", "2a", 0, 0, 0], ["La", "4j", 0, 0.3153, 0.5], ["Ni", "4i", 0, 0.1277, 0], ["Sn", "2c", 0.5, 0, 0.5], ["Sn", "4i", 0, 0.2183, 0], ["Sn", "4i", 0, 0.4101, 0], ["Sn", "4j", 0, 0.0898, 0.5]], "relaxed_in": "r²SCAN", "starting_structure": "a calculated one from the Materials Project"}, "values": {"unscreened_plasma_energy_of_free_electrons_eV": 3.3, "least_unscreened_plasma_energy_over_polarisations_eV": 2.32, "polarisation_of_plasmon_and_onset": "along a", "lowest_plasmon_eV": 13.35, "interband_onset_eV": null, "reflectance_percent": {"450 nm": 54, "550 nm": 52, "633 nm": 55, "650 nm": 56}, "permittivity_at_633_nm": {"ε1": -1.9, "ε2": 20}, "interband_ε2": {"0.5 eV": 65, "0.75 eV": 48, "1 eV": 45, "1.25 eV": 35, "1.5 eV": 28, "2 eV": 19, "3 eV": 16, "5 eV": 8.1}, "plasmonic_quality_−ε1/ε2_at_633_nm": 0.1, "colour_CIELAB": {"L*": 78, "a*": 2, "b*": -1, "C*": 2}, "sunlight_absorbed_by_an_opaque_piece_percent": 40, "daylight_through_a_10_nm_film_percent": 23, "width_of_hyperbolic_range_eV": 0.0, "absorption_of_a_small_sphere_in_water_um2_per_um3": {"400 to 700 nm": 15, "700 to 1350 nm": 4.8}, "mean_interband_ε2_from_800_to_2500_nm": 42}, "ground_state": {"method": "r²SCAN", "program": "dft", "energy_above_hull_meV_per_atom": 0, "magnetic_order": "none"}, "notes_on_the_results": {"notes": ["The free electrons' plasma energy is 3.30 eV (4.0 along a, 2.3 along b and 3.3 along c). The plasmon is given for light polarised along a, where the crystal conducts best. That polarisation's ε₁ first rises through zero at 2.08 eV, but with an ε₂ of 17 that is too damped to count as a plasmon. The lowest zero that is sharp, or has little loss, is the plasmon at 13.35 eV.", "For light polarised along a, the ε₂ of the transitions between bands is already over 1 at 0.3 eV, the lowest energy that is looked at, so no onset is given. A clear window, in which it stays under 1 just above the plasmon, is looked for only where the plasmon lies under 5 eV.", "At 633 nm, depending on the polarisation, it reflects 54% along a, 57% along b and 56% along c, a contrast of 3 points.", "The absorption of a small sphere of it in water has no strong, clear peak between 0.5 and 5 eV, but rises to 66 μm² per μm³ by 5 eV. The sphere's plasmon needs ε₁ near −3.5 and a small ε₂.", "From 0.3 eV, the lowest energy that is looked at, to 1.16 eV, ε₁ is negative for one polarisation and positive for another, and that is the widest of several such stretches. But to count as hyperbolic it has to be larger in size than ε₂ in both, and no such range is 0.05 eV wide. Within that stretch it comes nearest at 0.59 eV, where ε is −34 + 55i along a, 13 + 67i along b and −29 + 58i along c."]}, "run_times": {"this_property": ["r²SCAN single point with independent-particle optics (12 atoms, 200 k-points, 213 bands, k·p interpolation between the k-points): 5.2 min on 4 vCPUs (AMD EPYC)."]}}